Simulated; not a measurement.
{"formula": "Co2Sn13", "space_group": "P-1", "property": "Bader charges", "method": {"name": "r²SCAN, with Bader's analysis of the density", "program": "our DFT code", "known_error": "In our tests on over 100 crystals, our DFT code's and VASP's mean charges of an element differed by 0.01 e in the median, and by about 0.3 e at most, in perchlorates, where our DFT code's match a calculation with all the electrons."}, "notes": ["Sites are numbered by element in the order of the structure's list, and are given only where an element's atoms differ by 0.05 e or more.", "A Bader charge is not an oxidation state: in a salt it's usually smaller, and in an alloy it also counts how the atoms share the space.", "Our own script averages the atoms' charges, and gives any maximum of the density on a bond between two like atoms of a non-metal or metalloid to those atoms.", "Electrons between the atoms, as in an electride, count as an atom's unless the density has a maximum there.", "The values leave out spin–orbit coupling.", "The remaining notes are on the crystal's structure and ground state.", "r²SCAN puts the magnetic metals Cr, Fe and Co too low in energy beside many of their compounds, so one that has been made can seem unstable, most of all where that element is among its competing phases. r²SCAN puts grey tin, the reference for Sn, about 0.1 eV per atom too far below white tin, the metal (against the real difference in Mehl et al., arXiv:2010.07168). So a metal's formation energy can be about 0.1 eV too high for each Sn atom, as our fit to measured intermetallics also finds, with a wide scatter. That changes its energy above the hull only where elemental Sn is a competing phase."], "structure": {"cell": {"a": 6.883, "b": 6.913, "c": 8.971, "alpha": 65.85, "beta": 87.51, "gamma": 85}, "sites": [["Co", "2i", 0.1004, 0.9613, 0.2639], ["Sn", "1a", 0, 0, 0], ["Sn", "2i", 0.0368, 0.3585, 0.1706], ["Sn", "2i", 0.2279, 0.2417, 0.6628], ["Sn", "2i", 0.2247, 0.9144, 0.5419], ["Sn", "2i", 0.2295, 0.5802, 0.3318], ["Sn", "2i", 0.4051, 0.5125, 0.8179], ["Sn", "2i", 0.4365, 0.0729, 0.1366]], "relaxed_in": "r²SCAN", "starting_structure": "a calculated one from the Alexandria database"}, "values": {"mean_charges_e": {"Co": -0.54, "Sn": 0.08}, "charges_of_unlike_sites_e": {"Sn1": 0.34, "Sn2": 0.05, "Sn3": -0.03, "Sn4": 0.15, "Sn5": 0.11, "Sn6": -0.05, "Sn7": 0.13}, "mean_basin_volumes_Å3": {"Co": 15.1, "Sn": 27.5}}, "ground_state": {"method": "r²SCAN", "program": "our DFT code", "energy_above_hull_meV_per_atom": 126, "magnetic_order": "none"}, "run_times": {"this_property": ["Our DFT code, r²SCAN single point with Bader charges (15 atoms, 240 k-points): 48 s on 16 vCPUs (AMD EPYC)."]}}